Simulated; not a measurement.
{"formula": "Cs2LiEuCl6", "space_group": "Fm-3m", "property": "effective masses", "method": {"name": "r²SCAN+rVV10 without spin–orbit coupling or phonons, as the bare bands' conductivity masses, averaged over each edge's carriers at 300 K", "program": "The DFT code and BoltzTraP2 26.3.1"}, "notes": ["The distance to the next band is the least at one k-point, among the states within 0.1 eV of the edge.", "The masses are averaged over magnetic domains.", "A density-of-states mass is that of one band with both spins which would hold as many carriers.", "Spin–orbit coupling on its heavy atoms can change the masses markedly.", "Spin–orbit coupling splits a degenerate valence top, and in our tests on nine cubic crystals made the holes' density-of-states mass 1.8 times lighter.", "The moments are held in their order, which a real crystal may have lost at 300 K. Another order, even of nearly the same energy, can halve or double a heavy mass.", "The remaining notes are on the crystal's structure and ground state.", "r²SCAN puts Eu's filled 4f levels too high, which narrows the gap of a compound of divalent Eu or closes it, and its volume can be 5% too small. It also binds trivalent Eu too weakly, by about 0.6 eV for each Eu atom beyond its usual error, in our test against measurement.", "Beside the open 4f shell of trivalent Ce, Eu or Yb, the gap in r²SCAN+rVV10 usually opens at the 4f levels, and was 4 to 8 times too narrow in our tests on five oxides.", "r²SCAN+rVV10 can choose the wrong magnetic order, or give one to a crystal that really has none."], "caution": "Some of these results are doubtful; see the notes after them.", "structure": {"cell": {"a": 10.459}, "sites": [["Cs", "8c", 0.25, 0.25, 0.25], ["Li", "4a", 0, 0, 0], ["Eu", "4b", 0.5, 0.5, 0.5], ["Cl", "24e", 0.2444, 0, 0]], "relaxed_in": "r²SCAN+rVV10", "starting_structure": "a calculated one from the Alexandria database"}, "values": {"electron_mass_mₑ": 5.5, "electron_density_of_states_mass_mₑ": 3.4, "effective_density_of_conduction_states_at_300_K_per_cm3": 1.6e+20, "conduction_bottom_at": "L", "distance_to_the_next_conduction_band_of_its_spin_eV": "over 5", "distance_to_the_conduction_bottom_of_the_other_spin_eV": 4.07, "hole_mass_mₑ": 2.7, "hole_density_of_states_mass_mₑ": 5.8, "effective_density_of_valence_states_at_300_K_per_cm3": 3.5e+20, "valence_top_at": "Γ", "distance_to_the_next_valence_band_of_its_spin_eV": 0.0, "distance_to_the_valence_top_of_the_other_spin_eV": 0.17}, "ground_state": {"method": "r²SCAN+rVV10", "program": "dft", "energy_above_hull_meV_per_atom": 0, "magnetic_order": "ferromagnetic", "kind_of_order_is_decided_in_this_method": false}, "notes_on_the_results": {"notes": ["Electrons, whose edge lies at L: 5.47 mₑ in all directions. Their density-of-states mass, that of one band with both spins which would hold as many carriers as all their valleys do, is 3.42 mₑ. At the edge's own wavevector, the next band of its spin lies 5.27 eV higher. Among the states within 0.1 eV of the edge, that vertical distance falls to about 5.01 eV. The other spin's edge lies about 4.07 eV higher.", "Two bands of one spin meet at the valence top, to within 5 meV.", "The gap of these bands, 0.34 eV, is well under HSE06's, 2.33, so their edges may be other states than the real ones, or have other shapes.", "The remaining notes are on the crystal's structure and ground state.", "Its Eu has a moment of about 6 μB, which marks it as trivalent, or nearly so. The real trivalent ion has no moment in its ground state, since its orbital moment, which is left out here, cancels its spin. r²SCAN+rVV10 also puts its one empty majority-spin 4f level at or just above the Fermi level, which closes any real gap or makes it far too narrow.", "The magnetic order is undecided, since the lowest states are too close to rank with confidence.", "A distortion to a lower symmetry strains the crystal by up to 0.9%, which is averaged out in the structure that is given."], "on_the_method": {"known_error": "We have no test on magnets or on bands as narrow as its electrons', whose masses depend strongly on the functional, and whose real carriers often hop as small polarons."}}, "run_times": {"this_property": ["r²SCAN+rVV10 single point with band energies, 6 runs (10 atoms, 5×5×5 k-mesh, spin-polarised): from 10 s (bands at 19 k-points) to 36 s (bands at 320 k-points) on 16 vCPUs (Intel Xeon), summing to 2.2 min.", "r²SCAN+rVV10 single point with band energies (10 atoms, 5×5×5 k-mesh, bands at 1 k-point, spin-polarised): 25 s on 4 vCPUs (Intel Xeon).", "BoltzTraP2, band interpolation and Boltzmann transport (10 atoms, 12 bands, 456 irreducible k-points): 18 s on 4 vCPUs (AMD EPYC).", "Together these used 38 vCPU-minutes."]}}